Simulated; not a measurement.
{"formula": "La6RuIrPt2", "space_group": "R3", "property": "Mössbauer parameters", "of": {"nucleus": "193Ir"}, "method": {"name": "r²SCAN", "program": "dft", "known_error": "These runs use's own PAW data, which differ from the ground state's."}, "notes": ["Spin–orbit coupling is left out, which can move the gradients at and beside Ir and Pt. In our tests it moved some heavy elements' by next to nothing, and Bi's in Bi₂Se₃ by over half."], "structure": {"cell": {"a": 7.264, "c": 20.156}, "sites": [["La", "9b", -0.0026, 0.6508, 0], ["La", "9b", 0.0132, 0.3305, 0.8323], ["Ru", "3a", 0, 0, 0.7556], ["Ir", "3a", 0, 0, 0.2518], ["Pt", "3a", 0, 0, 0.0771], ["Pt", "3a", 0, 0, 0.5782]], "relaxed_in": "r²SCAN", "starting_structure": "a calculated one from the Alexandria database"}, "values": {"sites": {"Ir": {"isomer_shift_mm_per_s": 3.52, "quadrupole_splitting_mm_per_s": -0.65, "Vzz_1e21_V_per_m2": -4.24, "asymmetry": 0, "Vzz_axis": "along c"}}}, "ground_state": {"method": "r²SCAN", "program": "dft", "energy_above_hull_meV_per_atom": 55, "magnetic_order": "none"}, "notes_on_the_results": {"notes": ["The parameters are for atoms at rest. Velocities are for the γ ray of 73 keV. The splitting has the sign of eQVzz, for the ground level's tabulated quadrupole moment Q of +751 mb (Stone, IAEA, INDC(NDS)-0833, 2021).", "By Löwdin's projections in the DFT code, Ir's d orbitals hold 8.14 electrons, and dxy + dx²−y² − (dxz + dyz)/2 − dz² is +0.02, with z along the axis of Vzz. These counts move charge from anions to cations, so they compare only between sites with like neighbours, and to about 0.03 electron. A positive imbalance makes Vzz more positive, but uneven p orbitals, which aren't counted, often outweigh it.", "The isomer shift is against Ir metal, from the density at the nucleus by a straight line that is fitted to the measured shifts of 7 sites. So few sites make the known error itself unsure, and five of them are complex ions, which we calculated in salts of our own choice."]}, "run_times": {"this_property": ["r²SCAN single point with electric field gradients (10 atoms, 1,600 k-points): 3.2 min on 16 vCPUs (Intel Xeon).", "r²SCAN single point with electric field gradients on a coarser k-mesh as a check (10 atoms, 9×9×9 k-mesh): 4.7 min on 4 vCPUs (Intel Xeon).", "r²SCAN single point (10 atoms, 324 k-points): 27 s on 16 vCPUs (AMD EPYC).", "Together these used 78 vCPU-minutes."]}}